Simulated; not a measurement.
{"formula": "Rb2NpNbO6", "space_group": "Fm-3m", "property": "magnetic ground state among collinear orders", "method": {"name": "r²SCAN", "program": "dft", "known_error": "On compounds of Ce, Yb and the actinides in our tests, it told rightly whether a magnet has a net moment or is an antiferromagnet in 29 of 41, and gave moments to 30 of 43 that have no magnetic order."}, "notes": ["The moments are spins alone, and a site's is that within a sphere whose radius is about 0.4 of its atom's shortest bond.", "The values with spin–orbit coupling rest on a further run, with no atom moved and the spins started along c. All the others leave it out. A small change in an actinide's spin doesn't show that the coupling matters little.", "A partly filled 5f shell has several states in r²SCAN, and a calculation can end in one that is up to 0.1 eV per atom above the lowest, with another gap and another ranking of the magnetic orders.", "The moments on neptunium are the spins alone, without the orbital moment, which opposes the spin and is usually as large or larger. The real moments on neptunium, and their order, may be quite different, or they may vanish.", "r²SCAN puts the filled 5f levels of neptunium too high and the empty ones too low, so the real gap may be much wider than r²SCAN's, as it was by 1.5 to 2 eV in our tests of three dioxides.", "With spin–orbit coupling a gap in r²SCAN is usually too narrow, so it needn't be nearer the real one than the gap without."], "caution": "Some of these results are doubtful; see the notes after them.", "values": {"magnetic_order": "antiferromagnetic", "kind_of_order_is_decided_in_this_method": true, "net_moment_μB_per_formula_unit": 0.0, "site_moments_μB": {"Np": [1.84, -1.84], "O": [0.03, -0.03]}, "with_spin_orbit": {"sizes_of_spin_moments_μB": {"Np": 1.7}}, "without_it_on_the_same_k_points": {"sizes_of_spin_moments_μB": {"Np": 1.84}}, "list_of_orders_from_another_structure_or_filling": [{"order": "the ground state's order (spins opposed in half of the Np–Np pairs at 5.90 Å)", "energy_meV_per_magnetic_atom": -319}, {"order": "spins opposed in 2/3 of the Np–Np pairs at 5.90 Å", "energy_meV_per_magnetic_atom": -5.3}, {"order": "parallel spins", "energy_meV_per_magnetic_atom": 0}, {"order": "no moments", "energy_meV_per_magnetic_atom": 392}]}, "structure": {"cell": {"a": 8.35}, "sites": [["Rb", "8c", 0.25, 0.25, 0.25], ["Np", "4a", 0, 0, 0], ["Nb", "4b", 0.5, 0.5, 0.5], ["O", "24e", 0.2592, 0, 0]], "relaxed_in": "r²SCAN", "starting_structure": "a calculated one from the Alexandria database"}, "ground_state": {"method": "r²SCAN", "program": "dft", "energy_above_hull_meV_per_atom": 54}, "notes_on_the_results": {"notes": ["By their coarse meshes of k-points, the list's energies can be several meV off.", "Spins are opposed in half of the Np–Np pairs at 5.90 Å and in all at 8.35 Å. The spins form alternating (111) layers, 4.8 Å apart.", "This is the lowest state found from eight collinear starts. The list's distances and energies, per Np, are from rougher runs with fewer k-points, on the structure to which parallel spins first relaxed. With the two compared states relaxed and with the full k-points, this state lies 3.4 meV per Np below parallel spins. In the list, the states at −5.3 and 0 are metals.", "The starting structure's symmetry leaves electrons in a partly filled degenerate level, which this order's lower symmetry splits. Parallel spins weren't found with the same distortion, so the small difference between the two may hold more than a coupling of the spins.", "Spin–orbit coupling, which the search of orders leaves out, splits an f shell's levels by itself, so the real crystal may gain nothing by distorting.", "In its magnetic order, a distortion strains the crystal by up to 0.4%, which is averaged out in the structure that is given.", "The list is from before parallel spins gained 321 meV per Np, so its differences hold much of that gain, and aren't couplings of the spins."]}}